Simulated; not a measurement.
{"film": "amorphous In–Ga–Zn oxide (In:Ga:Zn = 2:3:1)", "defect": "an oxygen vacancy", "method": "Plane-wave PAW DFT in VASP 6.6.1, with the potentials In_d, Ga_d_GW, Zn, O and H, at 450 eV, in a periodic amorphous cell of about 72 metal atoms, made self-consistent at the one k-point (¼, ¼, ¼). Each run begins with a rough one in PBEsol, which in a charged cell gives a BRMIX warning, as it starts from neutral atoms. Every run is a single point at a structure that r²SCAN relaxed in our DFT code, in a cell that a learned potential had quenched. A defect's structure is a minimum from a search about one site. It needn't be the lowest there, nor its charge the stable one. The cell has one defect for about 100 O, and a uniform background cancels any charge. Its O are matched to the perfect film's by the least movement, which also names any vacant site, and a distance from the defect is from the nearest of that site and its H. The O K edge is the absorption of X-rays by one O's 1s electron, in the dipole approximation, as the mean of three polarisations. The cell is made self-consistent, without spin, with a whole 1s electron or half of one taken from that O and from the cell, in the meta-GGA r²SCAN or LAK. With that density held, the empty levels are found at four special k-points. A line's energy is its level, plus the cost in total energy of the whole hole in the same functional, plus one constant for each method, which puts crystalline ZnO's highest peak at 537.6 eV, the median of seven published spectra, which span 1.1 eV. Lines are Gaussians, 1 eV wide at half height, and there are no vibrations or excitations of a second electron. Everything is for 528 to 548 eV. The edge is where the cross-section first reaches 0.25 Mb, the mean energy is weighted by it, and a peak is a maximum that stands out by 3% of the highest. An initial-state shift is the depth of r²SCAN's 1s level with no hole, less the mean in the perfect cell. For that, the levels of the half of the atoms that lie furthest from the defect are aligned with the perfect cell's. The O is the hydroxyl's, or at a vacancy the one within 4 Å whose level the vacancy changes most, up or down. It's compared with the O at the same site of the perfect film. A film's spectrum would be the mean over all its O. The initial-state shifts aren't corrected for the charged defect's periodic images or background. In, Ga and Zn count as bonded to O within 2.65, 2.35 and 2.5 Å, and to H within 2.45, 2.2 and 2.25, and H to O within 1.3.", "film's_making": "The film is modelled by 8 cubic, periodic and stoichiometric cells of 174 atoms, with no surface and no hydrogen of their own. A learned potential cooled each from a melt, at 10 K/ps from 1,900 to 700 K, at no pressure. r²SCAN relaxed the cells to zero pressure, though a cube keeps a shear stress of about 1 GPa, and aged them: it put a vacancy (neutral, and +2) or a proton at each O, or a hydride beside each metal atom, relaxed, undid that and relaxed again, and kept any form that was over 0.04 eV lower with no O–O or metal–metal bond. A wider search can still find lower ones. A sputtered or ALD film isn't made so, and its structure may differ.", "known_errors": "At three sites in r²SCAN with a whole hole, a 3×3×3 mesh in place of the four k-points changed the cross-section by 1% on average, and moved the edge and peaks by at most 0.1 eV, though a faint peak can come or go. No larger cell was tried, and no second code has repeated a spectrum.", "lab_check": "Six measured peaks of crystalline β-Ga₂O₃, In₂O₃ and Mg(OH)₂ were compared with our nearest ones. On the scale that we had fixed beforehand, from the highest peaks of ZnO and MgO, r²SCAN's with a whole hole were 1.0 eV off on average, or 30% of the peaks' spacing, which misses our bar of 15%. That matched different peaks of MgO, so after seeing the spectra we set the scale here on ZnO alone. On it the miss is 0.5 eV (15%) with a whole hole in either functional, which is no fresh test. Half a hole does as well on the oxides, but gives no separate first peak in the hydroxide. The heights weren't checked, and we found no measured spectrum of a film like these or of a defect.", "series": "O K edges: oxygen vacancies in amorphous In–Ga–Zn oxide (In:Ga:Zn = 2:3:1)", "cell": {"name": "cell 7, site 98", "atoms_with_no_defect": "In24 Ga36 Zn12 O102", "side_Å": 12.98, "film's_density_g/cm³": 5.81}, "charge": "+2", "metals_about_the_vacant_site_in_the_perfect_film": "Ga2Zn", "atoms_within_4_Å_of_the_defect_or_described_below,_by_their_numbers_in_this_cell,_xyz_in_Å": "the vacant site: 0.00 0.00 0.00; Zn 62: -1.84 0.49 1.02; In 22: 0.02 2.02 -1.52; O 104: 1.20 0.46 -2.20; O 77: -1.28 2.34 0.10; Ga 50: 2.04 -0.72 1.65; O 110: -1.53 0.59 -2.27; O 154: -1.75 -1.36 1.80; O 87: 1.74 1.06 2.00; Ga 28: -1.56 -1.27 -2.25; O 90: 0.88 -2.06 2.10; O 113: 2.98 -1.14 0.16; Zn 64: 2.80 -0.45 -1.57; O 103: -0.10 -2.42 -2.26; O 108: -2.70 -1.75 -0.90; O 111: -1.56 1.43 2.72; O 157: 1.70 3.06 -0.51; Ga 48: 2.55 2.42 0.99; O 96: -3.64 0.79 0.27; In 2: -0.88 -3.23 1.91", "about_this_form": ["The perfect film here is a lower form of the cell, to which the search for this defect led."], "O": "atom 87", "is": "the most changed O within 4 Å", "neighbours_(and_how_many_O_each_metal_has)": "Ga at 1.84 Å (4 O), Ga at 1.87 Å (4 O), In at 2.17 Å (5 O)", "from_the_defect_Å": 2.86, "in_the_perfect_film": "Ga at 1.86 Å (4 O), Ga at 1.91 Å (4 O), In at 2.13 Å (5 O)", "moved_from_there_Å": 0.07, "initial-state_shift_in_r²SCAN_eV": 1.26, "of_which_the_change_from_the_perfect_film_eV": 0.47, "absorption_in_the_perfect_film": {"cross-section_in_Mb_at_every_0.5_eV_from_528_eV": {"r²SCAN, whole hole": "0.00 0.00 0.00 0.00 0.00 0.00 0.00 0.02 0.06 0.18 0.41 0.73 1.08 1.30 1.20 1.07 1.11 1.06 0.94 0.88 0.74 0.61 0.53 0.47 0.43 0.36 0.32 0.35 0.37 0.34 0.33 0.35 0.34 0.33 0.33 0.35 0.37 0.38 0.40 0.38 0.33", "r²SCAN, half a hole": "0.00 0.00 0.00 0.00 0.00 0.00 0.01 0.04 0.11 0.23 0.35 0.51 0.76 1.01 1.07 1.13 1.30 1.30 1.32 1.26 1.09 0.88 0.72 0.69 0.58 0.48 0.48 0.48 0.44 0.41 0.43 0.42 0.40 0.39 0.39 0.40 0.42 0.45 0.44 0.39 0.34", "LAK, whole hole": "0.00 0.00 0.00 0.00 0.00 0.00 0.00 0.02 0.07 0.19 0.42 0.75 1.09 1.28 1.19 1.07 1.09 1.04 0.91 0.84 0.70 0.58 0.51 0.45 0.41 0.34 0.30 0.33 0.36 0.34 0.32 0.34 0.34 0.33 0.33 0.35 0.36 0.38 0.39 0.37 0.32"}, "peaks_in_eV_(and_Mb)": {"r²SCAN, whole hole": "534.5 (1.30), 536.1 (1.11), 541.9 (0.37), 547.0 (0.40)", "r²SCAN, half a hole": "537.1 (1.32), 546.7 (0.45)", "LAK, whole hole": "534.5 (1.29), 547.0 (0.39)"}, "edge_eV": {"r²SCAN, whole hole": 532.68, "r²SCAN, half a hole": 532.59, "LAK, whole hole": 532.66}, "mean_energy_eV": {"r²SCAN, whole hole": 538.5, "r²SCAN, half a hole": 538.85, "LAK, whole hole": 538.46}}, "absorption_with_the_defect": {"cross-section_in_Mb_at_every_0.5_eV_from_528_eV": {"r²SCAN, whole hole": "0.00 0.00 0.00 0.00 0.00 0.00 0.00 0.01 0.02 0.10 0.37 0.84 1.17 1.31 1.30 1.26 1.15 1.02 0.92 0.79 0.66 0.54 0.48 0.40 0.37 0.36 0.32 0.29 0.33 0.38 0.41 0.39 0.34 0.34 0.35 0.36 0.35 0.33 0.32 0.34 0.36", "r²SCAN, half a hole": "0.00 0.00 0.00 0.00 0.00 0.00 0.00 0.01 0.05 0.16 0.36 0.59 0.85 0.97 1.12 1.32 1.41 1.41 1.31 1.19 1.00 0.84 0.67 0.56 0.53 0.45 0.39 0.41 0.47 0.50 0.48 0.41 0.39 0.42 0.43 0.42 0.38 0.36 0.37 0.39 0.41", "LAK, whole hole": "0.00 0.00 0.00 0.00 0.00 0.00 0.00 0.01 0.03 0.12 0.45 0.91 1.17 1.26 1.24 1.23 1.13 0.98 0.88 0.77 0.65 0.52 0.45 0.38 0.35 0.35 0.31 0.29 0.31 0.36 0.39 0.38 0.33 0.33 0.35 0.36 0.35 0.32 0.31 0.33 0.36"}, "peaks_in_eV_(and_Mb)": {"r²SCAN, whole hole": "534.6 (1.32), 543.0 (0.41)", "r²SCAN, half a hole": "536.2 (1.43), 542.5 (0.51)", "LAK, whole hole": "534.5 (1.26), 543.1 (0.40), 545.5 (0.36)"}, "edge_eV": {"r²SCAN, whole hole": 532.83, "r²SCAN, half a hole": 532.74, "LAK, whole hole": 532.75}, "mean_energy_eV": {"r²SCAN, whole hole": 538.41, "r²SCAN, half a hole": 538.77, "LAK, whole hole": 538.36}}, "change_from_the_perfect_film_eV": {"edge": {"r²SCAN, whole hole": 0.15, "r²SCAN, half a hole": 0.15, "LAK, whole hole": 0.09}, "mean energy": {"r²SCAN, whole hole": -0.09, "r²SCAN, half a hole": -0.07, "LAK, whole hole": -0.11}}, "run_times": ["r²SCAN ground state, with core levels and field gradients, in VASP, 2 runs (173 to 174 atoms): 788 to 800 s each on 16 vCPUs (AMD EPYC, Intel Xeon).", "r²SCAN single point with a core hole, and its absorption at that density, in VASP, 2 runs (173 to 174 atoms): 2,289 to 2,908 s each on 16 vCPUs (Intel Xeon).", "r²SCAN single point with half a core hole, and its absorption at that density, in VASP, 2 runs (173 to 174 atoms): 2,246 to 3,114 s each on 16 vCPUs (AMD EPYC).", "LAK single point with a core hole, and its absorption at that density, in VASP, 2 runs (173 to 174 atoms): 2,869 to 2,873 s each on 16 vCPUs (AMD EPYC).", "LAK ground state, with core levels and field gradients, in VASP, 2 runs (173 to 174 atoms): 776 to 1,019 s each on 16 vCPUs (AMD EPYC)."]}